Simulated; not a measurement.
{"fragment": "Ni(CH2CHCH2)2", "formula": "NiC6H10", "covered_by": "H*, 9 in the cell, or 7.8 a nm²", "face": "NiSi₂(111)", "about": "Part of a network of reactions for the thermal atomic layer deposition of NiSi2 on itself. The slab was cut from the crystal at rev-vdW-DF2's lattice (a = 5.437 Å), and is 10.9 Å thick, with its lowest 50% of atoms held and Si outermost. In rev-vdW-DF2 it had the lowest surface energy of 18 endings of 9 low-index faces that aren't polar, each in its smallest cell, at chemical potentials midway between those of the film's equilibria with its two neighbouring solids. In rev-vdW-DF2's tests of this slab with Cl, CO and an adatom, a finer k-mesh than the energies' moved an energy of adsorption by up to 0.02 eV (2.5%), a wider cell (where the site was the same) by 0.009 eV (1.1%), and more held layers by 0.01 eV (1.2%), where the percentages are of those energies' mean size.", "method": "Plane-wave PAW DFT in our DFT code. rev-vdW-DF2 made the structures and vibrations, from starts that learned potentials proposed, and r²SCAN+rVV10, optB88-vdW and RPBE are single points on those structures. optB88-vdW is close kin to rev-vdW-DF2, so their agreement shows little. RPBE has no dispersion, so it binds large fragments too weakly, to the slab and to each other. A star marks what is adsorbed. Energies are electronic, with no zero-point energy unless they say so. PET-MAD ran with D3 dispersion. The slab is Ni36Si72, with its lowest 54 atoms held, in a cell of 1.15 nm² by 30 Å, with a dipole correction. Its k-mesh is 2×2 shifted for structures and 3×3 shifted for energies, which are extrapolated from a Gaussian smearing of 0.2 eV. Each energy had a search for lower electronic states. rev-vdW-DF2's also tested for a magnet, and the other methods have spin only where it found one. In a bond or a structure the slab's atoms are marked (s) and the layer's (l), and z is from the slab's highest atom under the layer alone. Atoms count as bonded within 1.22 times the sum of their covalent radii plus 0.1 Å, and hollows of different stacking aren't told apart. Wavenumbers are with the slab held still, so by the reduced mass the stretch of a bond to one of its atoms is too low, by up to about half where that atom is much the lighter. The layer is held still too, so the stretch of a heavy atom's bond to one of its light atoms can be several times too low. The layer's copies are spectators, and whatever the equation names is added to them. Every structure has that same count, which stay whole on the slab but are arranged anew, and its energy is taken against the layer alone, as its own search arranged it, which needn't be the lowest way. What is added can squeeze the spectators into the rest of a small cell, which can cost more than on a wide face at this coverage. Only a metal atom that is added, bare or in a complex, may bond to spectators, and not if one of its ligands is their like. Any other bond to one counts as another species, and so as another step. Whether such a layer would form, or last at a process's temperature, isn't tested here.", "the_layer_alone_in_rev-vdW-DF2": {"copies_by_their_bonds": {"H to 1 Si": 9}}, "known_errors": ["Against 9 binding energies of H, O and small molecules on Ru, Rh and Ir, derived from measurements, the mean absolute error was 0.33 eV (29% of the mean size) in rev-vdW-DF2, 0.49 (43%) in r²SCAN+rVV10, 0.33 (29%) in optB88-vdW and 0.29 (25%) in RPBE. In rev-vdW-DF2, all of them were too strong. RPBE's error is mostly that of NH₃ and two alkanes, which it binds too weakly or not at all. In rev-vdW-DF2, 7 differences between them of over 0.2 eV (0.61 on average) were 25% off, and 100% had the right sign. So rev-vdW-DF2 missed our pass mark (0.2 eV and 25%, with differences under 50% off and 85% right in sign). Trends between faces are barely tested. No measured case had a halogen, a precursor or a large ligand, or was on Mo or a compound.", "In all 26 whole reactions that were checked against tabulated enthalpies (of metal halides, carbonyls and RuO₄), all four methods put the way from the gaseous precursor to the film too far uphill, by a mean 1.6 to 1.9 eV a molecule (47% to 57% of the mean size). Their spread doesn't show this error, and how it's shared among the steps is unknown.", "That check is of clean faces. Among spectators only two values were checked, water's binding among O on Ru and CO's barrier to burning among O on Rh (with 0.44 of a layer, against the measured 0.5), and the mean absolute error was 0.18 eV (20% of the mean size) in rev-vdW-DF2, 0.33 (37%) in r²SCAN+rVV10, 0.18 (21%) in optB88-vdW and 0.27 (30%) in RPBE. These are too few for a pass.", "A lower arrangement may exist. A fragment that is no step's reactant has seldom had such a start.", "Of 161 random states and tops on covered faces, a search twice as long from another seed found one lower by over 0.1 eV for 29 (18%), by 1.12 eV at most, and only a higher one for 25. It found one for 1 of the 2 that had none.", "In 14 random cases with no spin in the narrower cells, VASP's r²SCAN+rVV10 gave the saddles' heights over their two ends within 0.008 eV of this program's on average (1.0% of their mean size), and 0.04 eV at worst."], "search": "The learned potential PET-MAD relaxed 56 starts, and then 32 changes to the lowest. The starts brought the free molecule down onto the layer or into a hole in it, or took its poses from the clean face, so a lower form may lie behind a barrier. Another learned potential relaxed the lowest again. DFT relaxed 6 of the proposed structures.", "reaction": "Ni(CH2CHCH2)2(g) → Ni(CH2CHCH2)2*", "its_energy_eV": {"covered": {"rev-vdW-DF2": -1.59, "r²SCAN+rVV10": -1.55, "optB88-vdW": -1.53, "RPBE": 0.04, "range": "1.63 eV, 138% of their mean size (0.06 eV without RPBE)", "signs": "differ, but only by RPBE's"}, "clean": {"rev-vdW-DF2": -2.9, "r²SCAN+rVV10": -3.17, "optB88-vdW": -2.99, "RPBE": -1.52}}, "rise_from_the_clean_face_eV": {"rev-vdW-DF2": 1.31, "r²SCAN+rVV10": 1.62, "optB88-vdW": 1.46, "RPBE": 1.56, "range": "0.31 eV, 21% of their mean size (0.31 eV without RPBE)", "signs": "agree"}, "entrance": "PET-MAD pressed the molecule through the layer onto the slab and lifted it off in several ways, and DFT relaxed only the highest point of the lowest one or two, with the height of its centre held and springs that keep its bonds from stretching far, which can raise it. A point whose layer then moved by over 0.8 Å is passed over, so the easiest way in may be lower. It lay 3.6 Å from the slab, and at -0.31 eV against the free molecule in rev-vdW-DF2. So no clear barrier over the gas was seen, but the potential may hide one further in.", "in_rev-vdW-DF2": {"bonded": "Ni to 1 Ni and 2 Si; C to 1 Si (×2)", "bonded_on_the_clean_face": "Ni to 1 Ni and 2 Si; C to 1 Si (×2)", "bonds_to_the_slab_Å": {"Ni1–Si(s)": [2.29, 2.33], "Ni1–Ni(s)": [2.61], "C7–Si(s)": [1.93], "C10–Si(s)": [1.93]}, "own_bonds_Å": {"Ni1–C2": 2.13, "Ni1–C5": 2.18, "C2–C5": 1.38, "C5–C7": 1.5, "Ni1–C13": 2.21, "C10–C13": 1.5, "Ni1–C15": 2.04, "C13–C15": 1.4}, "bader_charge_e": -1.22, "bader_charges_e": {"Ni1": 0.13, "C2": -0.12, "C5": -0.08, "C7": -0.59, "C10": -0.6, "C13": -0.08, "C15": -0.12}, "work_function_eV": {"the_layer_alone": 4.84, "with_it": 4.05}, "to_the_nearest_spectators_Å": ["H9–H(l) 2.23", "H4–H(l) 2.41", "H4–H(l) 2.42"], "structure_Å": "Ni1 0.00 0.00 1.67; C2 -0.72 -1.71 2.73; H3 0.02 -1.80 3.52; H4 -0.84 -2.59 2.09; C5 -1.72 -0.75 2.78; H6 -1.72 -0.03 3.61; C7 -2.99 -0.83 1.99; H8 -3.72 -1.53 2.47; H9 -3.49 0.15 1.97; C10 2.73 1.80 1.89; H11 2.32 2.79 2.14; H12 3.76 1.75 2.30; C13 1.92 0.70 2.51; H14 2.45 -0.25 2.62; C15 0.79 0.93 3.31; H16 0.42 1.95 3.42; H17 0.55 0.25 4.13; Ni(s) -0.87 -0.43 -0.75; Si(s) 1.09 -1.34 0.17; Si(s) -0.69 1.69 0.23; Si(s) -2.83 -1.38 0.15; Si(s) 2.93 1.77 -0.02; H(l) -4.86 1.84 1.48; H(l) -0.87 -4.92 1.48; H(l) 1.13 -2.92 0.72"}, "run_times": ["a search for a fragment's layers with the learned potential PET-MAD (135 atoms): 2,853 s on 16 vCPUs (AMD EPYC).", "anneals by molecular dynamics, and relaxations with a learned potential, and not DFT (117 atoms): 87 s on one shared H100.", "relaxations with a learned potential, and not DFT, 2 runs (117 to 134 atoms): 1 s each on one shared H100.", "rev-vdW-DF2 relaxation of a slab in our DFT code, 11 runs (117 to 134 atoms): 74 to 632 s each on 16 vCPUs (AMD EPYC, Intel Xeon).", "rev-vdW-DF2 single point on a slab in our DFT code, with a search for lower electronic states, 7 runs (117 to 134 atoms): 54 to 858 s each on 16 vCPUs (AMD EPYC, Intel Xeon).", "a search for a fragment's poses with the learned potential PET-MAD (125 atoms): 778 s on 16 vCPUs (AMD EPYC).", "a search for a fragment's poses among spectators with the learned potential PET-MAD (134 atoms): 1,618 s on 16 vCPUs (Intel Xeon).", "r²SCAN+rVV10 single point on a slab in our DFT code, with a search for lower electronic states, 4 runs (117 to 134 atoms): 292 to 434 s each on 16 vCPUs (Intel Xeon).", "optB88-vdW single point on a slab in our DFT code, with a search for lower electronic states, 4 runs (117 to 134 atoms): 55 to 170 s each on 16 vCPUs (AMD EPYC, Intel Xeon).", "RPBE single point on a slab in our DFT code, with a search for lower electronic states, 4 runs (117 to 134 atoms): 67 to 108 s each on 16 vCPUs (Intel Xeon).", "rev-vdW-DF2 force constants of an adsorbate by finite differences in our DFT code, 3 runs (134 atoms): 1,079 to 1,706 s each on 16 vCPUs (Intel Xeon).", "rev-vdW-DF2 relaxation with a molecule's height held in our DFT code, with the learned potential PET-MAD choosing the steps, 2 runs (134 atoms): 233 to 317 s each on 16 vCPUs (Intel Xeon)."]}